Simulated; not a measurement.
{"formula": "Mg2NiSi2", "space_group": "C2/m", "property": "orbital make-up of the electronic states", "method": {"name": "r²SCAN, with Löwdin's projections of the states", "program": "our DFT code", "known_error": "In our tests on 61 crystals, our DFT code and VASP agreed within 0.05 eV on a centre and 1 point on a share nine times in ten, but another choice of orbitals often changes a share by 10 to 60% of itself, and typically moves a centre by 0.1 eV, or by 0.3 for an early metal's d and 0.7 for a metal's p."}, "notes": ["Our DFT code projects the states on free atoms' orbitals, made orthogonal by Löwdin's method, and our own script averages over energy, so counts and shares are approximate.", "A shell's centre is the mean energy of the middle 80% of its filled states, over all its element's atoms, and its marks are the means around their 10% and 90% points. Its count includes its share of the bonds, so a formally empty shell has one too.", "Energies are from the Fermi level, and states are counted down to −12 eV, or −17 for Si 3p. A shell may have gaps between its marks, so its centre is a mean and needn't be a level. Weight in a distant band can pull a mark far out, and the centre too.", "Densities of states are of both spins, and are converged to about 5%, except beside narrow peaks and in dips. Those at the Fermi level are averaged over about 0.1 eV, so beside a steep edge they take in its tail.", "The rest of the states lies in shells that aren't named, such as most elements' outer s, or in no orbital, as between the atoms. Most metals' empty p shells aren't projected on, so their neighbours' counts and shares take in part of that weight."], "structure": {"cell": {"a": 9.496, "b": 4.009, "c": 9.356, "beta": 117.81}, "sites": [["Mg", "4i", 0.0018, 0, 0.3276], ["Mg", "4i", 0.1919, 0, 0.1077], ["Ni", "4i", 0.2755, 0, 0.641], ["Si", "4i", 0.3553, 0, 0.4397], ["Si", "4i", 0.4876, 0, 0.1204]], "relaxed_in": "r²SCAN", "starting_structure": "a calculated one from the Open Quantum Materials Database"}, "values": {"filled_shells": {"Ni 3d": {"electrons_per_atom": 9.0, "centre_eV": -2.58, "lower_mark_eV": -4.0, "upper_mark_eV": -1.3}, "Si 3p": {"electrons_per_atom": 3.6, "centre_eV": -3.61, "lower_mark_eV": -7.0, "upper_mark_eV": -0.9}}, "states_at_the_fermi_level_per_eV_per_atom": 0.29, "mean_states_per_eV_per_atom_in_ranges_from_the_fermi_level": {"−1.5 to 0 eV": 0.38, "−0.3 to 0 eV": 0.3, "0 to 0.3 eV": 0.31, "0 to 1.5 eV": 0.26}, "shares_at_the_fermi_level_percent": {"Si 3p": 51, "Ni 3d": 25, "the rest": 24}, "states_at_the_fermi_level_per_eV_per_atom_of_its_element": {"Ni 3d": 0.37, "Si 3p": 0.38}}, "ground_state": {"method": "r²SCAN", "program": "our DFT code", "energy_above_hull_meV_per_atom": 26, "magnetic_order": "none"}, "notes_on_the_results": {"notes": ["Within 1.5 eV of the Fermi level the density of states, per eV and atom and averaged over about 0.1 eV, is highest (0.61) at the lower end of that range. Within 1.5 eV of the Fermi level it is lowest (0.19) at +1.10 eV."]}, "run_times": {"this_property": ["Our DFT code, r²SCAN single point with density of states (10 atoms, 10×10×10 k-mesh, 18×18×18 k-mesh for the density of states): 74 s on 16 vCPUs (AMD EPYC)."]}}